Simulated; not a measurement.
{"formula": "K2CdPb", "space_group": "Cmcm", "property": "elastic stiffness", "method": {"name": "r²SCAN, from the stresses under strains of about 1% with the atoms relaxed, at 0 K", "program": "dft", "known_error": "In our tests of r²SCAN on semiconductors and insulators without moments, the bulk modulus was typically 6% from the measured one (167 crystals), and the shear modulus 4%, mostly too high (57)."}, "notes": ["The constants are the independent ones, in Voigt's notation, with x along a and y in the plane of a and b.", "The first three moduli are a polycrystal's, as Hill's means of Reuss's and Voigt's bounds, and they give the sound speeds and the Debye temperature. The hydrostatic bulk modulus is a single crystal's, in the limit of zero pressure. The minimum conductivity is Cahill's estimate of what vibrations alone would carry in the same solid fully disordered, at high temperature, and isn't the crystal's.", "An elastically stable crystal can still have unstable vibrations.", "The values leave out spin–orbit coupling.", "The remaining notes are on the crystal's structure and ground state.", "A measured crystal that otherwise matches it is reported with a distortion to a lower symmetry, which the calculated one lacks.", "The crystal's relaxation began in space group Ama2 with 8 atoms in the primitive cell, and ended within 0.03 Å of the higher symmetry of space group Cmcm.", "The ground state's two gaps alone don't show whether spin–orbit coupling has inverted the bands.", "Without spin–orbit coupling, the gap in r²SCAN of a compound of Pb, Bi or Po can be far wider than the real one, as it is in PbTe and Bi₂Te₃."], "values": {"bulk_modulus_GPa": 14.1, "shear_modulus_GPa": 8.3, "young_modulus_GPa": 20.9, "poisson_ratio": 0.25, "elastically_stable": true, "elastic_constants_GPa": {"C11": 29.3, "C12": 5.3, "C13": 5.0, "C22": 28.0, "C23": 13.0, "C33": 24.1, "C44": 14.9, "C55": 6.6, "C66": 4.6}, "density_g_per_cm3": 4.26, "hydrostatic_bulk_modulus_GPa": 14.0, "bulk_modulus_bounds_GPa": [14.0, 14.2], "shear_modulus_bounds_GPa": [7.5, 9.1], "universal_anisotropy_index": 1.0, "bulk_over_shear_modulus": 1.7, "young_moduli_along_x_y_z_GPa": [27.9, 20.7, 17.8], "linear_compressibilities_along_x_y_z_per_TPa": [26.3, 18.7, 26.0], "longitudinal_sound_speed_km_per_s": 2.43, "transverse_sound_speed_km_per_s": 1.4, "mean_sound_speed_km_per_s": 1.55, "debye_temperature_K": 137, "minimum_lattice_thermal_conductivity_W_per_m_K": 0.25}, "structure": {"cell": {"a": 11.027, "b": 8.646, "c": 6.504}, "sites": [["K", "8g", 0.1736, 0.354, 0.25], ["Cd", "4a", 0, 0, 0], ["Pb", "4c", 0, 0.7285, 0.25]], "relaxed_in": "r²SCAN", "starting_structure": "a measured one from the Crystallography Open Database"}, "ground_state": {"method": "r²SCAN", "program": "dft", "energy_above_hull_meV_per_atom": 0, "magnetic_order": "none"}, "run_times": {"this_property": ["r²SCAN relaxation in a fixed cell for the elastic constants, 6 runs (8 atoms, 1,100 k-points, 4 steps): 1.9 to 2.4 min each on 16 vCPUs (AMD EPYC), summing to 13 min."]}}